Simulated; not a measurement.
{"formula": "Ag3CuIn4Te8", "space_group": "P-4", "property": "Pockels effect", "method": {"name": "r²SCAN perturbation theory for χ⁽²⁾, the Raman tensors and the Born charges, and r²SCAN+rVV10 finite displacements for the vibrations at Γ, in a clamped cell at 0 K and at low optical frequency", "program": "The DFT code, with our own scripts for combining those by Veithen, Gonze and Ghosez's formula", "known_error": "The error of these figures isn't known, since our tests against measurement counted no such run."}, "notes": ["Copper's filled 3d levels lie too high in r²SCAN, which often makes the gap far too narrow, so the electrons' response may be several times too large.", "If spin–orbit coupling, which this response leaves out, makes the real gap narrower than r²SCAN's is without it, the electrons' response is probably larger, and if it closes or inverts the gap these values don't hold.", "The remaining notes are on the crystal's structure and ground state.", "The ground state's two gaps alone don't show whether spin–orbit coupling has inverted the bands.", "r²SCAN+rVV10 puts Cu's and Ag's filled d levels too high, so such a compound's gap is typically 0.6 to 1.1 eV too narrow, and can close.", "With spin–orbit coupling a gap in r²SCAN+rVV10 is usually too narrow, unless the bands are inverted, so it needn't be nearer the real one than the gap without."], "caution": "Some of these results are doubtful; see the notes after them.", "values": {"largest_r_pm_per_V": null, "largest_n3r_pm_per_V": null, "largest_n3r_over_the_permittivity_along_the_field_pm_per_V": null}, "structure": {"cell": {"a": 6.39, "c": 12.734}, "sites": [["Ag", "1a", 0, 0, 0], ["Ag", "2g", 0, 0.5, 0.2578], ["Cu", "1d", 0.5, 0.5, 0.5], ["In", "1b", 0, 0, 0.5], ["In", "1c", 0.5, 0.5, 0], ["In", "2g", 0, 0.5, 0.7464], ["Te", "4h", 0.2424, 0.2506, 0.1276], ["Te", "4h", 0.2641, 0.7336, 0.3834]], "relaxed_in": "r²SCAN+rVV10", "starting_structure": "a calculated one from the Materials Project"}, "ground_state": {"method": "r²SCAN+rVV10", "program": "dft", "energy_above_hull_meV_per_atom": 5, "magnetic_order": "none"}, "notes_on_the_results": {"notes": ["This run failed a check, so its figures are only in these notes, as calculated, and aren't given as values. In r²SCAN+rVV10 the least direct gap is only 0.50 eV, under our limit of 0.7 eV, below which a response of third order depends strongly on the gap, and may not be converged.", "The electrons' response keeps r²SCAN's own gap, which is about 0.5 eV on its k-mesh, though a mesh can miss the band edges. The cell is clamped, as above its acoustic resonances, so the part that a piezoelectric strain adds is left out.", "r in pm/V, with its electrons' and its ions' parts in brackets, and x, y and z along a, b and c: r₄₁ = −8.37 (−7.77, −0.60), r₆₃ = −8.15 (−7.80, −0.35), r₅₁ = +0.66 (+0.61, +0.05), r₁₃ = +0.59 (+0.61, −0.02), and symmetry gives the rest.", "The largest coefficient for any polarisation of the light and direction of the field is 9.61 pm/V, for light polarised at θ = 54° from z and φ = −43° from x, and a field at θ = 56° from z and φ = −43° from x. The clamped permittivity along that field is 12.8.", "Of that coefficient, taken as positive, the electrons give +9.01 pm/V and the ions +0.60. The ions' largest parts come from the vibrations at 138 cm⁻¹ (+0.27 pm/V, with its kinetic energy 57% on Te and 37% on Ag), 137 cm⁻¹ (+0.24 pm/V, with 58% on Te and 38% on Ag) and 150 cm⁻¹ (+0.21 pm/V, with 45% on Cu and 41% on Te).", "The electrons' refractive index n at low frequency is 3.227 for light polarised across c and 3.235 along it. A field E changes the refractive index n by −n³rE/2.", "The product n³r reaches 324 pm/V, for about the same light and field as r.", "The ratio of n³r to the clamped permittivity along the field reaches 25.4 pm/V, for about the same light and field as r."]}, "run_times": {"this_property": ["r²SCAN DFPT Raman tensors and χ⁽²⁾ with their ground state (16 atoms, 32 k-points, 405-point k-mesh for the density and further k-points of its own for the field's response): 2.4 h on 16 vCPUs (Intel Xeon).", "r²SCAN+rVV10 finite-difference Γ-point phonons with their ground state (16 atoms, 64 k-points): 5.4 min on 16 vCPUs (AMD EPYC).", "r²SCAN DFPT permittivity and Born charges with their ground state (16 atoms, 64 k-points, further k-points of its own for the field's response): 5.9 min on 16 vCPUs (AMD EPYC).", "Together these used 41 vCPU-hours."]}}